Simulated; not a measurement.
{"what": "The passage of one Cr atom through monolayer 1H-WSe₂ with no defect, at 4% biaxial tension.", "series": ["Metals through monolayer 1H-WSe₂ with no defect, at 4% biaxial tension (the metal changes)", "Cr through monolayer 1H-WSe₂ with no defect, under biaxial tension (the strain changes)"], "method": "Plane-wave PAW DFT in our DFT code, with a smooth cutoff about 480 eV, Gaussian smearing of 0.01 eV, a dipole correction and a search for lower electronic states at each minimum and top. Structures, and every value that names no other method, are from r²SCAN+rVV10 on Γ alone, at its own lattice constant. The values of HSE06+rVV10, rev-vdW-DF2, RPBE are single points at those structures, and not their own minima or saddles. HSE06's rVV10 has our DFT code's own fitted damping. RPBE has no dispersion. Each value under energies includes the change that r²SCAN+rVV10 gave on a Γ-centred 3×3 k-mesh. The periodic cell is neutral, with one guest, and the sheet free-standing, with no substrate, metal film or field. Energies are static, with no zero-point or thermal terms, and with collinear spin and no spin–orbit coupling.", "search": "The learned potential PET-MAD-S 1.6 proposed the structures: it dropped the atom on up to ten spots of each face (or of one, where they're alike) and put it at 16 random places in the sheet, all within 2.6 Å of the cell's middle, and relaxed 15 ways through, of which 2 had their minima relaxed in DFT. The minima and tops given here were then relaxed in r²SCAN+rVV10, with every atom free and the cell fixed, the tops by a climbing elastic band. The atom was also dropped on any of the usual sites that those lacked in r²SCAN+rVV10 itself. The path is the lowest over all those hops, which may be joined through copies by symmetry. Hops that looked far lower than the highest weren't climbed. No path was tried on which the atom stays behind in place of one of the sheet's, so a lower route may exist.", "lab_check": "The barriers are unchecked, as we found no measured one for a metal's passage through a known opening. Against related measurements, mostly on supported sheets or bulk crystals, r²SCAN+rVV10 missed two of our marks. Taking a top under the free atom's energy plus 0.3 eV as passable, it gave 4 of 5 reported outcomes (3 of them inferred with DFT's help), but not the only one that was blocked, Au at bilayer silica. For K on graphene it gave a binding 46% (0.46 eV) stronger, and a height just over 7% lower, than those on graphite, against marks of 25% and 7%. It met our marks on 6 bond lengths in graphene's holes (1.2% off on average; 4 are EXAFS fits of N-doped carbon powders) and on adatoms' sites and magnetism (5 of 6 right, but not Co's site).", "known_errors": "The search can miss a lower path or minimum. A second one, with other random starts and twice the effort, moved 5 of 58 random cases' barriers by over 0.1 eV: one down by 0.4 eV (53%), and four up by 8 to 14%. Another learned potential led DFT to a barrier over 0.1 eV lower in 2 of 27 (by 4 to 5%), and to such a deeper minimum in 1 of 28 (by 7% of its binding). Cells about twice as large moved 10 barriers by 0.05 eV on average (1.5% of their mean, but 45% of the smallest), and their binding energies by up to 7%, though the cases that depend most on the k-mesh weren't among them. In 4 cases VASP, on the same structures, differed by up to 0.02 eV in the barrier (at most 8%) and up to 0.13 eV in the binding energy (29% of that one).", "definitions": "A minimum counts if the guest has pulled none of the sheet's atoms from its place, or else only where no other was found. A landing is the lowest such one that an atom dropped from that side relaxed into, which can lie within the sheet, or at which the proposed paths stopped at over 2.2 Å from the middle on that side, if the way from there has the same top. A barrier is the path's top over that landing, so it leaves out the energy to get away again afterwards. The binding energy is the free atom's and the empty sheet's, less that of the deepest minimum that counts, which needn't lie on the path. A height is over the sheet's middle plane, as that lies about the atom. The solid metal is antiferromagnetic bcc Cr.", "doubts": ["Some of these results are doubtful; see the notes after them."], "empty_sheet": {"cell": "W27Se54", "unstrained_lattice_constant_A": 3.299, "faces_are_alike": true, "widest_straight_channel_radius_to_the_nuclei_A": 1.98, "cell_moment_muB": {"r²SCAN+rVV10": 0.0, "HSE06+rVV10": 0.0, "rev-vdW-DF2": 0.0, "RPBE": 0.0}, "highest_filled_and_lowest_empty_level_from_the_upper_vacuum_eV": {"r²SCAN+rVV10": [-5.41, -4.29], "HSE06+rVV10": [-5.66, -4.18]}}, "free_atom_moment_muB": {"r²SCAN+rVV10": 6.0, "HSE06+rVV10": 6.0, "rev-vdW-DF2": 6.0, "RPBE": 6.0}, "energies": {"barrier_from_above_eV": {"r²SCAN+rVV10": 0.87, "HSE06+rVV10": 1.14, "rev-vdW-DF2": 0.37, "RPBE": 0.55}, "binding_energy_eV": {"r²SCAN+rVV10": 1.17, "HSE06+rVV10": 0.71, "rev-vdW-DF2": 1.76, "RPBE": 0.8}, "top_over_the_free_atom_eV": {"r²SCAN+rVV10": -0.15, "HSE06+rVV10": 0.1, "rev-vdW-DF2": -0.55, "RPBE": 0.23}, "top_over_the_deepest_minimum_eV": {"r²SCAN+rVV10": 1.02, "HSE06+rVV10": 0.8, "rev-vdW-DF2": 1.21, "RPBE": 1.03}, "deepest_minimum_over_the_solid_metal_eV": {"r²SCAN+rVV10": 2.58}, "top_over_the_solid_metal_eV": {"r²SCAN+rVV10": 3.6}}, "agreement": {"barrier_from_above": "The 4 functionals span 0.77 eV (89% of r²SCAN+rVV10's value), and agree on the sign.", "binding_energy": "The 4 functionals span 1.05 eV (90% of r²SCAN+rVV10's value), and agree on the sign.", "top_over_the_free_atom": "The 4 functionals span 0.78 eV (520% of r²SCAN+rVV10's value), and differ in sign."}, "rates": {"about": "log₁₀ of the passages a second of an atom at the upper landing, by Arrhenius's law with an assumed, and not calculated, attempt frequency of 10¹³ per second. It leaves out getting away on the far side, and the atom's leaving by easier ways.", "at_100_C": {"r²SCAN+rVV10": 1.2, "HSE06+rVV10": -2.4, "rev-vdW-DF2": 8.0, "RPBE": 5.6, "spread_in_decades": 10.4}, "at_400_C": {"r²SCAN+rVV10": 6.5, "HSE06+rVV10": 4.5, "rev-vdW-DF2": 10.2, "RPBE": 8.9, "spread_in_decades": 5.8}}, "landing_from_above": {"height_A": 2.98, "nearest_neighbours_A": {"Se": [2.51, 2.51, 2.51], "W": [2.97]}, "guest_hirshfeld_moment_muB": 4.38, "guest_bader_charge_e": 0.84, "largest_move_of_a_sheet_atom_A": 0.1, "cell_moment_muB": {"r²SCAN+rVV10": 4.0, "HSE06+rVV10": 4.0, "rev-vdW-DF2": 4.0, "RPBE": 4.0}, "about_the_moments": "On the finer k-mesh r²SCAN+rVV10 gives the cell 4.47 μB, so these moments, and the splitting of any levels, come partly from the coarser one.", "highest_filled_and_lowest_empty_level_from_the_upper_vacuum_eV": {"r²SCAN+rVV10": [-4.08, -3.97], "HSE06+rVV10": [-4.17, -3.88]}}, "deepest_minimum": {"height_A": -0.01, "nearest_neighbours_A": {"W": [2.39, 2.39, 2.39], "Se": [2.51, 2.52, 2.52, 2.53, 2.54, 2.55]}, "guest_hirshfeld_moment_muB": 1.41, "guest_bader_charge_e": 0.79, "largest_move_of_a_sheet_atom_A": 0.42, "cell_moment_muB": {"r²SCAN+rVV10": 2.0, "HSE06+rVV10": 2.0, "rev-vdW-DF2": 2.0, "RPBE": 2.0}, "highest_filled_and_lowest_empty_level_from_the_upper_vacuum_eV": {"r²SCAN+rVV10": [-4.68, -4.28], "HSE06+rVV10": [-4.97, -4.19]}}, "top_of_the_path": {"height_A": 1.45, "nearest_neighbours_A": {"Se": [2.29, 2.39, 2.46], "W": [2.43, 2.72, 2.91]}, "guest_hirshfeld_moment_muB": 3.2, "guest_bader_charge_e": 0.76, "sheet_bonds_opened": ["Se–W from 2.56 to 3.77 Å"], "largest_move_of_a_sheet_atom_A": 0.9, "cell_moment_muB": {"r²SCAN+rVV10": 2.0, "HSE06+rVV10": 4.0, "rev-vdW-DF2": 2.0, "RPBE": 2.0}, "highest_filled_and_lowest_empty_level_from_the_upper_vacuum_eV": {"r²SCAN+rVV10": [-5.14, -4.64], "HSE06+rVV10": [-5.48, -4.26]}, "energy_of_bending_the_sheet_alone_eV": 3.01}, "path": {"about": "From above to below, in r²SCAN+rVV10, without the finer mesh. Energies count from the landing from above, and the images' include the smearing's entropy.", "steps": [{"minimum_eV": 0.0, "height_A": 2.98, "nearest_neighbours_A": {"Se": [2.51, 2.51, 2.51], "W": [2.97]}}, {"hop": "climbed", "top_eV": 0.36, "images_height_A": [2.98, 3.4, 3.5, 3.45, 3.13], "images_eV": [0.0, 0.3, 0.36, 0.32, 0.27], "images_cell_moment_muB": [4.0, 6.0, 6.0, 6.0, 6.0]}, {"minimum_eV": 0.27, "height_A": 3.13, "nearest_neighbours_A": {"Se": [2.54, 2.54, 2.54]}}, {"hop": "climbed", "top_eV": 0.95, "images_height_A": [3.13, 2.54, 2.15, 1.45, 0.88, 0.49, 0.14, -0.01], "images_eV": [0.27, 0.69, 0.86, 0.95, 0.71, 0.61, 0.15, -0.03], "images_cell_moment_muB": [6.0, 4.0, 4.0, 4.0, 2.0, 0.0, 2.0, 2.0]}, {"minimum_eV": -0.03, "height_A": -0.01, "nearest_neighbours_A": {"W": [2.39, 2.39, 2.39], "Se": [2.51, 2.52, 2.52, 2.53, 2.54, 2.55]}}, {"hop": "a copy of another by symmetry", "top_eV": 0.95, "images_height_A": [0.01, -0.14, -0.49, -0.88, -1.45, -2.15, -2.54, -3.13], "images_eV": [-0.03, 0.15, 0.61, 0.71, 0.95, 0.86, 0.69, 0.27], "images_cell_moment_muB": [2.0, 2.0, 0.0, 2.0, 4.0, 4.0, 4.0, 6.0]}, {"minimum_eV": 0.27, "height_A": -3.13, "nearest_neighbours_A": {"Se": [2.54, 2.54, 2.54]}}, {"hop": "a copy of another by symmetry", "top_eV": 0.36, "images_height_A": [-3.13, -3.45, -3.5, -3.4, -2.98], "images_eV": [0.27, 0.32, 0.36, 0.3, 0.0], "images_cell_moment_muB": [6.0, 6.0, 6.0, 6.0, 4.0]}, {"minimum_eV": 0.0, "height_A": -2.98, "nearest_neighbours_A": {"Se": [2.51, 2.51, 2.51], "W": [2.97]}}], "higher_paths_tops_eV": [1.22, 1.22]}, "structures": {"about": "Cartesian positions in Å, from r²SCAN+rVV10, of the guest and of 24 of the sheet's atoms about its way.", "cell": [[15.44, 8.914, 0.0], [-15.44, 8.914, 0.0], [0.0, 0.0, 17.0]], "empty": ["W 3.43 1.98 0.00", "W 0.00 1.98 0.00", "Se 1.72 0.99 1.62", "Se 1.72 0.99 -1.62", "Se 0.00 3.96 1.62", "Se 0.00 3.96 -1.62", "W -3.43 -3.96 0.00", "Se -1.72 -4.95 1.62", "Se -1.72 -4.95 -1.62", "W 0.00 -3.96 0.00", "Se 1.72 -4.95 1.62", "Se 1.72 -4.95 -1.62", "W -1.72 -0.99 0.00", "Se 0.00 -1.98 1.62", "Se 0.00 -1.98 -1.62", "W 1.72 -0.99 0.00", "Se 3.43 -1.98 1.62", "Se 3.43 -1.98 -1.62", "W -5.15 -0.99 0.00", "Se -3.43 -1.98 1.62", "Se -3.43 -1.98 -1.62", "W -3.43 1.98 0.00", "Se -1.72 0.99 1.62", "Se -1.72 0.99 -1.62"], "landing_from_above": ["Cr -1.72 -0.99 3.03", "W 3.44 1.99 0.00", "W 0.04 2.00 0.01", "Se 1.74 1.01 1.63", "Se 1.73 1.00 -1.62", "Se 0.02 3.99 1.62", "Se 0.01 3.96 -1.62", "W -3.43 -4.01 0.01", "Se -1.72 -4.98 1.63", "Se -1.72 -4.97 -1.62", "W 0.00 -4.01 0.01", "Se 1.73 -4.98 1.62", "Se 1.71 -4.96 -1.62", "W -1.72 -0.99 0.07", "Se 0.09 -2.03 1.64", "Se 0.00 -1.98 -1.56", "W 1.76 -0.97 0.01", "Se 3.46 -1.98 1.62", "Se 3.44 -1.98 -1.62", "W -5.19 -0.97 0.01", "Se -3.52 -2.03 1.64", "Se -3.43 -1.98 -1.56", "W -3.47 2.00 0.01", "Se -1.72 1.09 1.64", "Se -1.72 0.99 -1.56"], "deepest_minimum": ["Cr 0.00 0.01 -0.02", "W 3.45 1.99 -0.01", "W -0.01 2.40 -0.01", "Se 1.68 1.00 1.57", "Se 1.71 1.00 -1.59", "Se 0.00 4.18 1.71", "Se 0.00 4.19 -1.72", "W -3.50 -3.99 0.01", "Se -1.73 -4.95 1.63", "Se -1.74 -4.95 -1.62", "W 0.00 -4.01 0.00", "Se 1.74 -4.95 1.62", "Se 1.74 -4.96 -1.62", "W -2.06 -1.20 0.04", "Se 0.00 -1.99 1.56", "Se 0.03 -1.99 -1.57", "W 2.06 -1.22 -0.03", "Se 3.60 -2.08 1.70", "Se 3.62 -2.10 -1.73", "W -5.20 -1.04 0.01", "Se -3.62 -2.09 1.74", "Se -3.59 -2.08 -1.70", "W -3.46 2.00 0.00", "Se -1.71 1.01 1.57", "Se -1.69 1.03 -1.58"], "top_of_the_path": ["Cr -0.26 -0.40 1.62", "W 3.44 1.97 0.06", "W -0.11 2.09 0.11", "Se 1.74 1.04 1.75", "Se 1.66 0.88 -1.41", "Se -0.04 4.08 1.66", "Se -0.01 3.96 -1.62", "W -3.43 -3.93 0.03", "Se -1.74 -4.98 1.68", "Se -1.66 -4.89 -1.55", "W 0.08 -4.08 0.16", "Se 1.86 -5.14 1.65", "Se 1.73 -4.95 -1.58", "W -2.03 -0.74 0.00", "Se 0.56 -2.47 2.12", "Se -0.03 -1.92 -1.22", "W 1.97 -1.15 0.25", "Se 3.71 -2.10 1.75", "Se 3.47 -2.02 -1.58", "W -5.22 -1.00 -0.06", "Se -3.54 -1.93 1.63", "Se -3.50 -2.01 -1.68", "W -3.53 2.07 -0.05", "Se -1.96 1.28 1.75", "Se -1.77 1.14 -1.63"]}, "notes_on_the_results": {"doubts": ["The top is a crossing of two electronic states, and not a smooth saddle. Other functionals would put that crossing elsewhere, so their single points there are probably too low."]}, "run_times": ["relaxation with r²SCAN+rVV10 in our DFT code (3 atoms): 8 s on 8 vCPUs (AMD EPYC).", "starting structures, relaxed by the learned potential PET-MAD-S 1.6 (81 atoms): 47 s on 4 vCPUs (AMD EPYC).", "r²SCAN+rVV10 relaxations in our DFT code, with searches for lower electronic states, 8 runs (81 to 82 atoms): 143 to 3,002 s each on 16 vCPUs (AMD EPYC, Intel Xeon, Intel Xeon 6975P-C).", "a search for resting places and paths, by the learned potential PET-MAD-S 1.6 (82 atoms): 938 s on 8 vCPUs (AMD EPYC).", "r²SCAN+rVV10 climbing elastic band in our DFT code, with a search for lower electronic states at its top, 5 runs (82 atoms): 2,933 to 6,332 s each on 16 vCPUs (AMD EPYC, AMD EPYC 9755).", "single points in our DFT code, with searches for lower electronic states, by r²SCAN+rVV10, rev-vdW-DF2, RPBE, 5 runs (1 to 82 atoms): 35 to 2,798 s each on 16 vCPUs (AMD EPYC, AMD EPYC 9755, Intel Xeon 6975P-C).", "HSE06+rVV10 single point in our DFT code, started from r²SCAN+rVV10's, with searches for lower electronic states, 4 runs (81 to 82 atoms): 48 to 108 s each on one H100.", "single points in our DFT code, with searches for lower electronic states, by r²SCAN+rVV10 (81 atoms): 314 s on 16 vCPUs (Intel Xeon 6975P-C).", "HSE06+rVV10 single point in our DFT code, started from r²SCAN+rVV10's, with searches for lower electronic states (1 atoms): 17 s on one H200.", "r²SCAN+rVV10 relaxation of the solid metal in our DFT code (2 atoms): 10 s on 8 vCPUs (AMD EPYC)."]}